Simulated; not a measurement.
{"material": "amorphous Si₀.₆Al₀.₄O₁.₈ on GaN", "family": "amorphous insulators on GaN and silicon carbide", "design": {"channel": "GaN", "host": "Si", "guest": "Al", "share": 0.4, "nitrogen": 0}, "what": "one periodic stack of amorphous Si₀.₆Al₀.₄O₁.₈ and GaN(0001), with two interfaces", "formula": "Al18Ga120H18N120O90Si27", "method": "Quenched from the melt with the learned potential PET-MAD, and partly relaxed in r²SCAN with the channel's inner planes held. The barriers use this stack's line-up, HSE06 edges for the channel, and dielectric-dependent PBE0 edges for the vibrating glass. The channel is two mirrored halves, whose backs are capped with hydrogen and face each other across a gap.", "check_against_measurements": {"summary": "Barriers for holes were compared with 18 photoemission values from three groups, mostly of simple oxides on GaN. A change of insulator within one group's values was 0.63 eV off, against 1.03 eV for predicting no change, but among the metal oxides alone it was hardly better than predicting no change. Barriers for electrons failed the same check (1.6 eV off, no better than no change), and oxynitrides, the interface's own dipole and the other properties are unchecked.", "properties": {"barrier for holes": {"bar": "missed, with an error in a change of 0.63 eV, where 0.5 was allowed and predicting no change gives 1.03", "least_change_taken_as_resolved": "0.65 eV"}}, "failed": {"barrier for electrons": "an error in a change of 1.63 eV, against a bar of 0.50 and 1.60 for predicting no change"}}, "caveats": ["The hybrid's gaps of these glasses can miss those of real films by about 2 eV either way. Silica's is 9.9 eV against a measured 8.9 (Afanas'ev and Stesmans, 2000), and MgO's barriers on GaN are 2.3 eV for holes and 0.1 for electrons, against a measured 1.2 and 2.8 (Supardan and colleagues, 2019)."], "caution": "Some of these results are doubtful; see the notes after them.", "against_photoemission": "This very pair wasn't compared. In the check's SiO₂ on GaN, the barrier for holes is within 0.1 eV of the median of 2 series of measurements (whose values span 1.2 eV). This design may miss by another amount.", "quench_ps": 13.8, "barriers_ev": {"electrons": 3.653, "holes": 1.901}, "r2scan_gap_at_one_k_point_ev": 1.6, "largest_force_left_ev_angstrom": 0.124, "structure_from_learned_potential": {"lattice_angstrom": [[9.567, 5.524, 0.0], [-9.567, 5.524, 0.0], [0.0, 0.0, 48.004]], "sites_fractional": [["Ga", 0.0105, 0.5002, 0.5881], ["Ga", 0.167, 0.8268, 0.5863], ["Ga", 0.0008, 0.995, 0.5816], ["Ga", 0.1661, 0.3297, 0.5872], ["Ga", 0.3364, 0.6677, 0.5836], ["Ga", 0.3356, 0.1663, 0.578], ["Ga", 0.5004, 0.4992, 0.5848], ["Ga", 0.6678, 0.8271, 0.5827], ["Ga", 0.5104, 0.0008, 0.583], ["Ga", 0.6693, 0.3281, 0.5851], ["Ga", 0.8312, 0.6617, 0.584], ["Ga", 0.8374, 0.1611, 0.5867], ["N", 0.1702, 0.6677, 0.5708], ["N", 0.3352, 0.9966, 0.5729], ["N", 0.1681, 0.1644, 0.57], ["N", 0.3305, 0.496, 0.5724], ["N", 0.5024, 0.8301, 0.5691], ["N", 0.503, 0.3319, 0.5707], ["N", 0.6682, 0.6618, 0.5697], ["N", 0.834, 0.9946, 0.5703], ["N", 0.6757, 0.1669, 0.5705], ["N", 0.8386, 0.4973, 0.5732], ["N", 0.0025, 0.8277, 0.5713], ["N", 0.0019, 0.3311, 0.5724], ["Ga", 0.1665, 0.6661, 0.5307], ["Ga", 0.3332, 0.9974, 0.5303], ["Ga", 0.1658, 0.1674, 0.5295], ["Ga", 0.3323, 0.4991, 0.5312], ["Ga", 0.5001, 0.8323, 0.5296], ["Ga", 0.5023, 0.3351, 0.5298], ["Ga", 0.6671, 0.6664, 0.5299], ["Ga", 0.8324, 0.9999, 0.5302], ["Ga", 0.6691, 0.1672, 0.5305], ["Ga", 0.835, 0.4995, 0.5316], ["Ga", 0.0003, 0.8319, 0.5304], ["Ga", 1.0, 0.3333, 0.5318], ["N", 0.0, 0.5, 0.517], ["N", 0.1667, 0.8333, 0.517], ["N", 0.0, 0.0, 0.517], ["N", 0.1667, 0.3333, 0.517], ["N", 0.3333, 0.6667, 0.517], ["N", 0.3333, 0.1667, 0.517], ["N", 0.5, 0.5, 0.517], ["N", 0.6667, 0.8333, 0.517], ["N", 0.5, 0.0, 0.517], ["N", 0.6667, 0.3333, 0.517], ["N", 0.8333, 0.6667, 0.517], ["N", 0.8333, 0.1667, 0.517], ["Ga", 0.0, 0.5, 0.4763], ["Ga", 0.1667, 0.8333, 0.4763], ["Ga", 0.0, 0.0, 0.4763], ["Ga", 0.1667, 0.3333, 0.4763], ["Ga", 0.3333, 0.6667, 0.4763], ["Ga", 0.3333, 0.1667, 0.4763], ["Ga", 0.5, 0.5, 0.4763], ["Ga", 0.6667, 0.8333, 0.4763], ["Ga", 0.5, 0.0, 0.4763], ["Ga", 0.6667, 0.3333, 0.4763], ["Ga", 0.8333, 0.6667, 0.4763], ["Ga", 0.8333, 0.1667, 0.4763], ["N", 0.1667, 0.6667, 0.4629], ["N", 0.3333, 1.0, 0.4629], ["N", 0.1667, 0.1667, 0.4629], ["N", 0.3333, 0.5, 0.4629], ["N", 0.5, 0.8333, 0.4629], ["N", 0.5, 0.3333, 0.4629], ["N", 0.6667, 0.6667, 0.4629], ["N", 0.8333, 1.0, 0.4629], ["N", 0.6667, 0.1667, 0.4629], ["N", 0.8333, 0.5, 0.4629], ["N", 0.0, 0.8333, 0.4629], ["N", 1.0, 0.3333, 0.4629], ["Ga", 0.1667, 0.6667, 0.4222], ["Ga", 0.3333, 1.0, 0.4222], ["Ga", 0.1667, 0.1667, 0.4222], ["Ga", 0.3333, 0.5, 0.4222], ["Ga", 0.5, 0.8333, 0.4222], ["Ga", 0.5, 0.3333, 0.4222], ["Ga", 0.6667, 0.6667, 0.4222], ["Ga", 0.8333, 1.0, 0.4222], ["Ga", 0.6667, 0.1667, 0.4222], ["Ga", 0.8333, 0.5, 0.4222], ["Ga", 0.0, 0.8333, 0.4222], ["Ga", 1.0, 0.3333, 0.4222], ["N", 0.0, 0.5, 0.4088], ["N", 0.1667, 0.8333, 0.4088], ["N", 0.0, 0.0, 0.4088], ["N", 0.1667, 0.3333, 0.4088], ["N", 0.3333, 0.6667, 0.4088], ["N", 0.3333, 0.1667, 0.4088], ["N", 0.5, 0.5, 0.4088], ["N", 0.6667, 0.8333, 0.4088], ["N", 0.5, 0.0, 0.4088], ["N", 0.6667, 0.3333, 0.4088], ["N", 0.8333, 0.6667, 0.4088], ["N", 0.8333, 0.1667, 0.4088], ["Ga", 0.0, 0.5, 0.3681], ["Ga", 0.1667, 0.8333, 0.3681], ["Ga", 0.0, 0.0, 0.3681], ["Ga", 0.1667, 0.3333, 0.3681], ["Ga", 0.3333, 0.6667, 0.3681], ["Ga", 0.3333, 0.1667, 0.3681], ["Ga", 0.5, 0.5, 0.3681], ["Ga", 0.6667, 0.8333, 0.3681], ["Ga", 0.5, 0.0, 0.3681], ["Ga", 0.6667, 0.3333, 0.3681], ["Ga", 0.8333, 0.6667, 0.3681], ["Ga", 0.8333, 0.1667, 0.3681], ["N", 0.1667, 0.6667, 0.3547], ["N", 0.3333, 1.0, 0.3547], ["N", 0.1667, 0.1667, 0.3547], ["N", 0.3333, 0.5, 0.3547], ["N", 0.5, 0.8333, 0.3547], ["N", 0.5, 0.3333, 0.3547], ["N", 0.6667, 0.6667, 0.3547], ["N", 0.8333, 1.0, 0.3547], ["N", 0.6667, 0.1667, 0.3547], ["N", 0.8333, 0.5, 0.3547], ["N", 0.0, 0.8333, 0.3547], ["N", 1.0, 0.3333, 0.3547], ["H", 0.3333, 1.0, 0.3335], ["H", 0.1667, 0.1667, 0.3335], ["H", 0.3333, 0.5, 0.3335], ["H", 0.5, 0.8333, 0.3335], ["H", 0.6667, 0.6667, 0.3335], ["H", 0.6667, 0.1667, 0.3335], ["H", 0.8333, 0.5, 0.3335], ["H", 0.0, 0.8333, 0.3335], ["H", 1.0, 0.3333, 0.3335], ["Ga", 0.0018, 0.507, 0.9985], ["Ga", 0.1606, 0.8339, 0.0011], ["Ga", 0.9976, 0.0007, 0.0007], ["Ga", 0.1687, 0.3375, 0.0011], ["Ga", 0.333, 0.6811, 0.999], ["Ga", 0.3332, 0.1719, 0.0008], ["Ga", 0.5096, 0.5025, 0.9992], ["Ga", 0.6603, 0.8343, 0.0004], ["Ga", 0.4958, 0.004, 0.0017], ["Ga", 0.6671, 0.3309, 0.0008], ["Ga", 0.8064, 0.6491, 0.0004], ["Ga", 0.8336, 0.1685, 0.0014], ["N", 0.1625, 0.6691, 0.0142], ["N", 0.3249, 0.0018, 0.0144], ["N", 0.1623, 0.1676, 0.014], ["N", 0.3381, 0.5078, 0.0105], ["N", 0.4984, 0.8391, 0.0143], ["N", 0.5017, 0.3332, 0.0145], ["N", 0.6609, 0.673, 0.0157], ["N", 0.8319, 0.0005, 0.0129], ["N", 0.667, 0.1657, 0.0142], ["N", 0.8338, 0.4997, 0.0131], ["N", 0.9857, 0.825, 0.0107], ["N", 0.0009, 0.3391, 0.0128], ["Ga", 0.1661, 0.6665, 0.0543], ["Ga", 0.3324, 0.0005, 0.0546], ["Ga", 0.1665, 0.1669, 0.0545], ["Ga", 0.3352, 0.5021, 0.0531], ["Ga", 0.4999, 0.8337, 0.0544], ["Ga", 0.5005, 0.3335, 0.0545], ["Ga", 0.6659, 0.6674, 0.0551], ["Ga", 0.8327, 0.9995, 0.054], ["Ga", 0.6666, 0.1665, 0.0546], ["Ga", 0.8341, 0.5, 0.054], ["Ga", 0.9978, 0.8317, 0.0535], ["Ga", 0.0002, 0.3348, 0.0539], ["N", 0.0, 0.5, 0.0674], ["N", 0.1667, 0.8333, 0.0674], ["N", 0.0, 0.0, 0.0674], ["N", 0.1667, 0.3333, 0.0674], ["N", 0.3333, 0.6667, 0.0674], ["N", 0.3333, 0.1667, 0.0674], ["N", 0.5, 0.5, 0.0674], ["N", 0.6667, 0.8333, 0.0674], ["N", 0.5, 0.0, 0.0674], ["N", 0.6667, 0.3333, 0.0674], ["N", 0.8333, 0.6667, 0.0674], ["N", 0.8333, 0.1667, 0.0674], ["Ga", 0.0, 0.5, 0.1082], ["Ga", 0.1667, 0.8333, 0.1082], ["Ga", 0.0, 0.0, 0.1082], ["Ga", 0.1667, 0.3333, 0.1082], ["Ga", 0.3333, 0.6667, 0.1082], ["Ga", 0.3333, 0.1667, 0.1082], ["Ga", 0.5, 0.5, 0.1082], ["Ga", 0.6667, 0.8333, 0.1082], ["Ga", 0.5, 0.0, 0.1082], ["Ga", 0.6667, 0.3333, 0.1082], ["Ga", 0.8333, 0.6667, 0.1082], ["Ga", 0.8333, 0.1667, 0.1082], ["N", 0.1667, 0.6667, 0.1215], ["N", 0.3333, 1.0, 0.1215], ["N", 0.1667, 0.1667, 0.1215], ["N", 0.3333, 0.5, 0.1215], ["N", 0.5, 0.8333, 0.1215], ["N", 0.5, 0.3333, 0.1215], ["N", 0.6667, 0.6667, 0.1215], ["N", 0.8333, 1.0, 0.1215], ["N", 0.6667, 0.1667, 0.1215], ["N", 0.8333, 0.5, 0.1215], ["N", 0.0, 0.8333, 0.1215], ["N", 1.0, 0.3333, 0.1215], ["Ga", 0.1667, 0.6667, 0.1623], ["Ga", 0.3333, 1.0, 0.1623], ["Ga", 0.1667, 0.1667, 0.1623], ["Ga", 0.3333, 0.5, 0.1623], ["Ga", 0.5, 0.8333, 0.1623], ["Ga", 0.5, 0.3333, 0.1623], ["Ga", 0.6667, 0.6667, 0.1623], ["Ga", 0.8333, 1.0, 0.1623], ["Ga", 0.6667, 0.1667, 0.1623], ["Ga", 0.8333, 0.5, 0.1623], ["Ga", 0.0, 0.8333, 0.1623], ["Ga", 1.0, 0.3333, 0.1623], ["N", 0.0, 0.5, 0.1756], ["N", 0.1667, 0.8333, 0.1756], ["N", 0.0, 0.0, 0.1756], ["N", 0.1667, 0.3333, 0.1756], ["N", 0.3333, 0.6667, 0.1756], ["N", 0.3333, 0.1667, 0.1756], ["N", 0.5, 0.5, 0.1756], ["N", 0.6667, 0.8333, 0.1756], ["N", 0.5, 0.0, 0.1756], ["N", 0.6667, 0.3333, 0.1756], ["N", 0.8333, 0.6667, 0.1756], ["N", 0.8333, 0.1667, 0.1756], ["Ga", 0.0, 0.5, 0.2164], ["Ga", 0.1667, 0.8333, 0.2164], ["Ga", 0.0, 0.0, 0.2164], ["Ga", 0.1667, 0.3333, 0.2164], ["Ga", 0.3333, 0.6667, 0.2164], ["Ga", 0.3333, 0.1667, 0.2164], ["Ga", 0.5, 0.5, 0.2164], ["Ga", 0.6667, 0.8333, 0.2164], ["Ga", 0.5, 0.0, 0.2164], ["Ga", 0.6667, 0.3333, 0.2164], ["Ga", 0.8333, 0.6667, 0.2164], ["Ga", 0.8333, 0.1667, 0.2164], ["N", 0.1667, 0.6667, 0.2297], ["N", 0.3333, 1.0, 0.2297], ["N", 0.1667, 0.1667, 0.2297], ["N", 0.3333, 0.5, 0.2297], ["N", 0.5, 0.8333, 0.2297], ["N", 0.5, 0.3333, 0.2297], ["N", 0.6667, 0.6667, 0.2297], ["N", 0.8333, 1.0, 0.2297], ["N", 0.6667, 0.1667, 0.2297], ["N", 0.8333, 0.5, 0.2297], ["N", 0.0, 0.8333, 0.2297], ["N", 1.0, 0.3333, 0.2297], ["H", 0.3333, 1.0, 0.251], ["H", 0.1667, 0.1667, 0.251], ["H", 0.3333, 0.5, 0.251], ["H", 0.5, 0.8333, 0.251], ["H", 0.6667, 0.6667, 0.251], ["H", 0.6667, 0.1667, 0.251], ["H", 0.8333, 0.5, 0.251], ["H", 0.0, 0.8333, 0.251], ["H", 1.0, 0.3333, 0.251], ["O", 0.2923, 0.3425, 0.9193], ["Al", 0.5225, 0.9998, 0.8319], ["O", 0.7315, 0.3009, 0.7762], ["O", 0.6335, 0.7973, 0.6206], ["O", 0.0066, 0.2758, 0.7777], ["O", 0.5375, 0.8589, 0.6642], ["Al", 0.1652, 0.0638, 0.7401], ["Si", 0.3955, 0.287, 0.7326], ["O", 0.8923, 0.3749, 0.8161], ["O", 0.6425, 0.8164, 0.9631], ["O", 0.7214, 0.3169, 0.8769], ["O", 0.0428, 0.9964, 0.7146], ["O", 0.5151, 0.506, 0.6214], ["O", 0.6401, 0.656, 0.6764], ["Si", 0.1382, 0.6915, 0.8723], ["O", 0.1495, 0.3382, 0.9614], ["Al", 0.6602, 0.6049, 0.6407], ["Si", 0.3357, 0.8949, 0.9509], ["O", 0.0251, 0.5513, 0.9608], ["O", 0.6205, 0.1768, 0.8299], ["O", 0.2656, 0.5162, 0.7726], ["Al", 0.759, 0.2292, 0.9407], ["Si", 0.813, 0.6366, 0.7366], ["O", 0.7536, 0.2907, 0.6725], ["O", 0.3233, 0.8999, 0.9184], ["O", 0.4573, 0.4087, 0.7101], ["O", 0.1846, 0.6248, 0.731], ["O", 0.9682, 0.8299, 0.9247], ["O", 0.1843, 0.5131, 0.9231], ["O", 0.1498, 0.4268, 0.8212], ["O", 0.8802, 0.0128, 0.816], ["O", 0.7896, 0.1138, 0.8729], ["O", 0.5047, 0.061, 0.7666], ["O", 0.0934, 0.8072, 0.8657], ["Al", 0.1845, 0.0967, 0.7944], ["O", 0.0576, 0.5831, 0.8474], ["Al", 0.6105, 0.4957, 0.6928], ["O", 0.549, 0.9912, 0.6191], ["O", 0.6969, 0.7334, 0.8055], ["O", 0.1552, 0.2694, 0.6231], ["Si", 0.3436, 0.238, 0.9324], ["O", 0.5981, 0.8987, 0.8224], ["Si", 0.0413, 0.5142, 0.9293], ["O", 0.0369, 0.6032, 0.9012], ["Si", 0.0961, 0.9545, 0.9401], ["O", 0.9593, 0.8443, 0.6703], ["O", 0.978, 0.6893, 0.7317], ["O", 0.5098, 0.7478, 0.7095], ["Si", 0.2111, 0.6274, 0.7647], ["O", 0.4682, 0.0273, 0.965], ["O", 0.3397, 0.2441, 0.9662], ["O", 0.3114, 0.7547, 0.966], ["O", 0.8346, 0.629, 0.8765], ["O", 0.2716, 0.7043, 0.6743], ["Si", 0.5244, 0.8463, 0.6314], ["O", 0.9176, 0.4175, 0.7363], ["O", 0.2347, 0.2728, 0.799], ["Al", 0.7122, 0.3321, 0.8142], ["Al", 0.4712, 0.1019, 0.7005], ["Al", 0.8064, 0.3752, 0.704], ["O", 0.9709, 0.5237, 0.6905], ["O", 0.8777, 0.1346, 0.6224], ["Al", 0.9923, 0.8282, 0.6363], ["O", 0.5046, 0.7998, 0.9161], ["O", 0.0154, 0.9906, 0.6207], ["Si", 0.1772, 0.3745, 0.7913], ["Si", 0.955, 0.2009, 0.8793], ["O", 0.6588, 0.684, 0.9191], ["Si", 0.663, 0.7705, 0.7017], ["Al", 0.9236, 0.0855, 0.7783], ["Si", 0.4218, 0.8031, 0.6893], ["O", 0.8951, 0.3726, 0.9212], ["O", 0.987, 0.1859, 0.9115], ["Al", 0.6425, 0.4205, 0.9442], ["O", 0.3115, 0.7914, 0.7712], ["Si", 0.5598, 0.7246, 0.9362], ["O", 0.8285, 0.6888, 0.6231], ["Al", 0.1936, 0.6741, 0.6412], ["Si", 0.9363, 0.7505, 0.8536], ["Si", 0.9893, 0.0149, 0.8404], ["Si", 0.7625, 0.6284, 0.8026], ["Si", 0.014, 0.136, 0.6345], ["O", 0.0129, 0.1089, 0.6675], ["O", 0.6519, 0.4528, 0.6605], ["O", 0.8539, 0.1709, 0.9621], ["O", 0.9061, 0.7045, 0.8215], ["Si", 0.0255, 0.4312, 0.8372], ["O", 0.1187, 0.0167, 0.8259], ["O", 0.2475, 0.2483, 0.7451], ["O", 0.7261, 0.7124, 0.7265], ["O", 0.6441, 0.2871, 0.6212], ["Si", 0.0284, 0.5777, 0.7208], ["O", 0.7821, 0.5287, 0.9231], ["Al", 0.4261, 0.8669, 0.8954], ["O", 0.0379, 0.1467, 0.8604], ["O", 0.6964, 0.3145, 0.9629], ["Si", 0.7116, 0.8882, 0.8042], ["O", 0.4197, 0.5734, 0.9499], ["O", 0.2968, 0.7383, 0.8746], ["O", 0.6485, 0.1243, 0.9154], ["O", 0.2504, 0.01, 0.7723], ["O", 0.061, 0.5605, 0.7798], ["O", 0.5111, 0.3055, 0.7567], ["O", 0.4225, 0.9306, 0.7049], ["O", 0.0266, 0.0338, 0.9602], ["Si", 0.5951, 0.2193, 0.7552], ["O", 0.6801, 0.4715, 0.8146], ["O", 0.4883, 0.1797, 0.6685], ["Al", 0.9234, 0.39, 0.7741], ["O", 0.7924, 0.6181, 0.7698], ["Si", 0.2709, 0.4504, 0.9379], ["O", 0.1356, 0.8023, 0.6262], ["O", 0.1811, 0.8987, 0.9617], ["O", 0.5031, 0.303, 0.9239], ["O", 0.636, 0.2164, 0.7223], ["O", 0.3459, 0.1272, 0.7196], ["Si", 0.3563, 0.9487, 0.7811], ["Al", 0.8367, 0.4709, 0.8933], ["Al", 0.8127, 0.6935, 0.9107], ["O", 0.0038, 0.3573, 0.8678], ["O", 0.7914, 0.9224, 0.6943], ["O", 0.2197, 0.0818, 0.9229], ["O", 0.8997, 0.8741, 0.8591], ["O", 0.7362, 0.495, 0.7162], ["O", 0.0737, 0.526, 0.6234], ["O", 0.6516, 0.5295, 0.9725], ["Al", 0.0029, 0.1757, 0.9462], ["O", 0.0443, 0.0374, 0.7697], ["O", 0.7472, 0.965, 0.774], ["Si", 0.6338, 0.293, 0.6541], ["Si", 0.6693, 0.1517, 0.8819], ["Si", 0.955, 0.9691, 0.687], ["O", 0.3588, 0.7245, 0.6217], ["O", 0.522, 0.0083, 0.8708], ["O", 0.368, 0.9493, 0.8142]]}, "structure_after_r2scan": {"lattice_angstrom": [[9.567, 5.524, 0.0], [-9.567, 5.524, 0.0], [0.0, 0.0, 48.004]], "sites_fractional": [["Ga", 0.0091, 0.4998, 0.588], ["Ga", 0.1654, 0.8266, 0.5862], ["Ga", 0.0001, 0.9956, 0.5818], ["Ga", 0.1651, 0.3292, 0.5872], ["Ga", 0.3353, 0.6682, 0.5837], ["Ga", 0.3348, 0.1667, 0.5791], ["Ga", 0.5002, 0.4995, 0.585], ["Ga", 0.6665, 0.8278, 0.583], ["Ga", 0.5086, 0.0012, 0.5833], ["Ga", 0.6681, 0.3278, 0.5855], ["Ga", 0.8296, 0.662, 0.5843], ["Ga", 0.8368, 0.1612, 0.5866], ["N", 0.1693, 0.6678, 0.5708], ["N", 0.3338, 0.9969, 0.573], ["N", 0.1677, 0.1641, 0.5701], ["N", 0.3302, 0.4967, 0.5726], ["N", 0.5013, 0.8307, 0.5693], ["N", 0.5022, 0.3318, 0.571], ["N", 0.6674, 0.6629, 0.5699], ["N", 0.8332, 0.9944, 0.5704], ["N", 0.6745, 0.1667, 0.5708], ["N", 0.8369, 0.4975, 0.5734], ["N", 0.001, 0.8279, 0.5714], ["N", 0.0013, 0.3311, 0.5724], ["Ga", 0.1665, 0.6662, 0.5308], ["Ga", 0.3331, 0.9974, 0.5305], ["Ga", 0.1658, 0.1675, 0.5297], ["Ga", 0.3322, 0.4992, 0.5314], ["Ga", 0.5001, 0.8323, 0.5298], ["Ga", 0.5023, 0.3351, 0.5302], ["Ga", 0.6671, 0.6666, 0.5301], ["Ga", 0.8323, 0.9999, 0.5303], ["Ga", 0.6691, 0.1672, 0.5308], ["Ga", 0.835, 0.4996, 0.5318], ["Ga", 0.0001, 0.8319, 0.5306], ["Ga", 1.0, 0.3333, 0.5318], ["N", 0.0, 0.5, 0.517], ["N", 0.1667, 0.8333, 0.517], ["N", 0.0, 0.0, 0.517], ["N", 0.1667, 0.3333, 0.517], ["N", 0.3333, 0.6667, 0.517], ["N", 0.3333, 0.1667, 0.517], ["N", 0.5, 0.5, 0.517], ["N", 0.6667, 0.8333, 0.517], ["N", 0.5, 0.0, 0.517], ["N", 0.6667, 0.3333, 0.517], ["N", 0.8333, 0.6667, 0.517], ["N", 0.8333, 0.1667, 0.517], ["Ga", 0.0, 0.5, 0.4763], ["Ga", 0.1667, 0.8333, 0.4763], ["Ga", 0.0, 0.0, 0.4763], ["Ga", 0.1667, 0.3333, 0.4763], ["Ga", 0.3333, 0.6667, 0.4763], ["Ga", 0.3333, 0.1667, 0.4763], ["Ga", 0.5, 0.5, 0.4763], ["Ga", 0.6667, 0.8333, 0.4763], ["Ga", 0.5, 0.0, 0.4763], ["Ga", 0.6667, 0.3333, 0.4763], ["Ga", 0.8333, 0.6667, 0.4763], ["Ga", 0.8333, 0.1667, 0.4763], ["N", 0.1667, 0.6667, 0.4629], ["N", 0.3333, 1.0, 0.4629], ["N", 0.1667, 0.1667, 0.4629], ["N", 0.3333, 0.5, 0.4629], ["N", 0.5, 0.8333, 0.4629], ["N", 0.5, 0.3333, 0.4629], ["N", 0.6667, 0.6667, 0.4629], ["N", 0.8333, 1.0, 0.4629], ["N", 0.6667, 0.1667, 0.4629], ["N", 0.8333, 0.5, 0.4629], ["N", 0.0, 0.8333, 0.4629], ["N", 1.0, 0.3333, 0.4629], ["Ga", 0.1667, 0.6667, 0.4222], ["Ga", 0.3333, 1.0, 0.4222], ["Ga", 0.1667, 0.1667, 0.4222], ["Ga", 0.3333, 0.5, 0.4222], ["Ga", 0.5, 0.8333, 0.4222], ["Ga", 0.5, 0.3333, 0.4222], ["Ga", 0.6667, 0.6667, 0.4222], ["Ga", 0.8333, 1.0, 0.4222], ["Ga", 0.6667, 0.1667, 0.4222], ["Ga", 0.8333, 0.5, 0.4222], ["Ga", 0.0, 0.8333, 0.4222], ["Ga", 1.0, 0.3333, 0.4222], ["N", 0.0, 0.5, 0.4088], ["N", 0.1667, 0.8333, 0.4088], ["N", 0.0, 0.0, 0.4088], ["N", 0.1667, 0.3333, 0.4088], ["N", 0.3333, 0.6667, 0.4088], ["N", 0.3333, 0.1667, 0.4088], ["N", 0.5, 0.5, 0.4088], ["N", 0.6667, 0.8333, 0.4088], ["N", 0.5, 0.0, 0.4088], ["N", 0.6667, 0.3333, 0.4088], ["N", 0.8333, 0.6667, 0.4088], ["N", 0.8333, 0.1667, 0.4088], ["Ga", 0.0, 0.5, 0.3681], ["Ga", 0.1667, 0.8333, 0.3681], ["Ga", 0.0, 0.0, 0.3681], ["Ga", 0.1667, 0.3333, 0.3681], ["Ga", 0.3333, 0.6667, 0.3681], ["Ga", 0.3333, 0.1667, 0.3681], ["Ga", 0.5, 0.5, 0.3681], ["Ga", 0.6667, 0.8333, 0.3681], ["Ga", 0.5, 0.0, 0.3681], ["Ga", 0.6667, 0.3333, 0.3681], ["Ga", 0.8333, 0.6667, 0.3681], ["Ga", 0.8333, 0.1667, 0.3681], ["N", 0.1667, 0.6667, 0.3547], ["N", 0.3333, 1.0, 0.3547], ["N", 0.1667, 0.1667, 0.3547], ["N", 0.3333, 0.5, 0.3547], ["N", 0.5, 0.8333, 0.3547], ["N", 0.5, 0.3333, 0.3547], ["N", 0.6667, 0.6667, 0.3547], ["N", 0.8333, 1.0, 0.3547], ["N", 0.6667, 0.1667, 0.3547], ["N", 0.8333, 0.5, 0.3547], ["N", 0.0, 0.8333, 0.3547], ["N", 1.0, 0.3333, 0.3547], ["H", 0.3333, 1.0, 0.3335], ["H", 0.1667, 0.1667, 0.3335], ["H", 0.3333, 0.5, 0.3335], ["H", 0.5, 0.8333, 0.3335], ["H", 0.6667, 0.6667, 0.3335], ["H", 0.6667, 0.1667, 0.3335], ["H", 0.8333, 0.5, 0.3335], ["H", 0.0, 0.8333, 0.3335], ["H", 1.0, 0.3333, 0.3335], ["Ga", 0.0033, 0.5082, 0.9981], ["Ga", 0.1628, 0.8354, 0.0003], ["Ga", 0.9993, 0.0019, 0.0001], ["Ga", 0.1705, 0.3393, 0.0004], ["Ga", 0.3342, 0.6824, 0.9985], ["Ga", 0.3346, 0.1737, 0.0001], ["Ga", 0.5113, 0.504, 0.9986], ["Ga", 0.6612, 0.8346, 0.9998], ["Ga", 0.4966, 0.005, 0.0009], ["Ga", 0.6685, 0.3325, 0.0002], ["Ga", 0.8082, 0.6503, 0.9997], ["Ga", 0.8346, 0.1694, 0.0009], ["N", 0.1639, 0.6705, 0.0139], ["N", 0.3263, 0.0036, 0.0141], ["N", 0.1638, 0.1692, 0.0136], ["N", 0.3397, 0.5094, 0.0103], ["N", 0.4998, 0.8405, 0.0139], ["N", 0.5031, 0.3346, 0.0141], ["N", 0.6626, 0.6737, 0.0154], ["N", 0.8331, 0.0012, 0.0125], ["N", 0.6679, 0.1667, 0.0137], ["N", 0.835, 0.5008, 0.0129], ["N", 0.9881, 0.8267, 0.0104], ["N", 0.0023, 0.34, 0.0125], ["Ga", 0.1661, 0.6666, 0.054], ["Ga", 0.3325, 0.0007, 0.0542], ["Ga", 0.1667, 0.1671, 0.0541], ["Ga", 0.3353, 0.5022, 0.0529], ["Ga", 0.5, 0.8339, 0.054], ["Ga", 0.5006, 0.3336, 0.0541], ["Ga", 0.666, 0.6676, 0.0548], ["Ga", 0.8327, 0.9995, 0.0537], ["Ga", 0.6666, 0.1665, 0.0542], ["Ga", 0.8342, 0.5001, 0.0537], ["Ga", 0.9977, 0.8317, 0.0533], ["Ga", 0.0003, 0.335, 0.0536], ["N", 0.0, 0.5, 0.0674], ["N", 0.1667, 0.8333, 0.0674], ["N", 0.0, 0.0, 0.0674], ["N", 0.1667, 0.3333, 0.0674], ["N", 0.3333, 0.6667, 0.0674], ["N", 0.3333, 0.1667, 0.0674], ["N", 0.5, 0.5, 0.0674], ["N", 0.6667, 0.8333, 0.0674], ["N", 0.5, 0.0, 0.0674], ["N", 0.6667, 0.3333, 0.0674], ["N", 0.8333, 0.6667, 0.0674], ["N", 0.8333, 0.1667, 0.0674], ["Ga", 0.0, 0.5, 0.1082], ["Ga", 0.1667, 0.8333, 0.1082], ["Ga", 0.0, 0.0, 0.1082], ["Ga", 0.1667, 0.3333, 0.1082], ["Ga", 0.3333, 0.6667, 0.1082], ["Ga", 0.3333, 0.1667, 0.1082], ["Ga", 0.5, 0.5, 0.1082], ["Ga", 0.6667, 0.8333, 0.1082], ["Ga", 0.5, 0.0, 0.1082], ["Ga", 0.6667, 0.3333, 0.1082], ["Ga", 0.8333, 0.6667, 0.1082], ["Ga", 0.8333, 0.1667, 0.1082], ["N", 0.1667, 0.6667, 0.1215], ["N", 0.3333, 1.0, 0.1215], ["N", 0.1667, 0.1667, 0.1215], ["N", 0.3333, 0.5, 0.1215], ["N", 0.5, 0.8333, 0.1215], ["N", 0.5, 0.3333, 0.1215], ["N", 0.6667, 0.6667, 0.1215], ["N", 0.8333, 1.0, 0.1215], ["N", 0.6667, 0.1667, 0.1215], ["N", 0.8333, 0.5, 0.1215], ["N", 0.0, 0.8333, 0.1215], ["N", 1.0, 0.3333, 0.1215], ["Ga", 0.1667, 0.6667, 0.1623], ["Ga", 0.3333, 1.0, 0.1623], ["Ga", 0.1667, 0.1667, 0.1623], ["Ga", 0.3333, 0.5, 0.1623], ["Ga", 0.5, 0.8333, 0.1623], ["Ga", 0.5, 0.3333, 0.1623], ["Ga", 0.6667, 0.6667, 0.1623], ["Ga", 0.8333, 1.0, 0.1623], ["Ga", 0.6667, 0.1667, 0.1623], ["Ga", 0.8333, 0.5, 0.1623], ["Ga", 0.0, 0.8333, 0.1623], ["Ga", 1.0, 0.3333, 0.1623], ["N", 0.0, 0.5, 0.1756], ["N", 0.1667, 0.8333, 0.1756], ["N", 0.0, 0.0, 0.1756], ["N", 0.1667, 0.3333, 0.1756], ["N", 0.3333, 0.6667, 0.1756], ["N", 0.3333, 0.1667, 0.1756], ["N", 0.5, 0.5, 0.1756], ["N", 0.6667, 0.8333, 0.1756], ["N", 0.5, 0.0, 0.1756], ["N", 0.6667, 0.3333, 0.1756], ["N", 0.8333, 0.6667, 0.1756], ["N", 0.8333, 0.1667, 0.1756], ["Ga", 0.0, 0.5, 0.2164], ["Ga", 0.1667, 0.8333, 0.2164], ["Ga", 0.0, 0.0, 0.2164], ["Ga", 0.1667, 0.3333, 0.2164], ["Ga", 0.3333, 0.6667, 0.2164], ["Ga", 0.3333, 0.1667, 0.2164], ["Ga", 0.5, 0.5, 0.2164], ["Ga", 0.6667, 0.8333, 0.2164], ["Ga", 0.5, 0.0, 0.2164], ["Ga", 0.6667, 0.3333, 0.2164], ["Ga", 0.8333, 0.6667, 0.2164], ["Ga", 0.8333, 0.1667, 0.2164], ["N", 0.1667, 0.6667, 0.2297], ["N", 0.3333, 1.0, 0.2297], ["N", 0.1667, 0.1667, 0.2297], ["N", 0.3333, 0.5, 0.2297], ["N", 0.5, 0.8333, 0.2297], ["N", 0.5, 0.3333, 0.2297], ["N", 0.6667, 0.6667, 0.2297], ["N", 0.8333, 1.0, 0.2297], ["N", 0.6667, 0.1667, 0.2297], ["N", 0.8333, 0.5, 0.2297], ["N", 0.0, 0.8333, 0.2297], ["N", 1.0, 0.3333, 0.2297], ["H", 0.3333, 1.0, 0.251], ["H", 0.1667, 0.1667, 0.251], ["H", 0.3333, 0.5, 0.251], ["H", 0.5, 0.8333, 0.251], ["H", 0.6667, 0.6667, 0.251], ["H", 0.6667, 0.1667, 0.251], ["H", 0.8333, 0.5, 0.251], ["H", 0.0, 0.8333, 0.251], ["H", 1.0, 0.3333, 0.251], ["O", 0.2947, 0.3435, 0.9184], ["Al", 0.5205, 0.0001, 0.8318], ["O", 0.7288, 0.3009, 0.7765], ["O", 0.6314, 0.7989, 0.6209], ["O", 0.0043, 0.2754, 0.7781], ["O", 0.5345, 0.8592, 0.6646], ["Al", 0.1621, 0.0638, 0.7404], ["Si", 0.3922, 0.2866, 0.7329], ["O", 0.8904, 0.3752, 0.8164], ["O", 0.6436, 0.8173, 0.9625], ["O", 0.7219, 0.3179, 0.8766], ["O", 0.0398, 0.9965, 0.7149], ["O", 0.5148, 0.5063, 0.6215], ["O", 0.6379, 0.6554, 0.6767], ["Si", 0.1391, 0.6928, 0.8719], ["O", 0.1514, 0.3387, 0.9607], ["Al", 0.6589, 0.6043, 0.6412], ["Si", 0.3371, 0.8949, 0.9502], ["O", 0.027, 0.5515, 0.9604], ["O", 0.619, 0.1767, 0.8298], ["O", 0.263, 0.5159, 0.773], ["Al", 0.7605, 0.2303, 0.9403], ["Si", 0.8102, 0.6351, 0.7369], ["O", 0.7518, 0.2894, 0.6728], ["O", 0.3242, 0.8996, 0.9178], ["O", 0.4544, 0.4075, 0.7103], ["O", 0.1818, 0.6238, 0.7315], ["O", 0.9708, 0.8317, 0.9239], ["O", 0.1857, 0.5128, 0.9224], ["O", 0.1478, 0.4265, 0.8215], ["O", 0.8781, 0.0118, 0.8164], ["O", 0.7894, 0.1145, 0.8727], ["O", 0.5014, 0.0609, 0.7669], ["O", 0.0941, 0.8084, 0.8654], ["Al", 0.1821, 0.0961, 0.7946], ["O", 0.0573, 0.584, 0.8472], ["Al", 0.6082, 0.4951, 0.6933], ["O", 0.5453, 0.9914, 0.6194], ["O", 0.6952, 0.7331, 0.8057], ["O", 0.1532, 0.2689, 0.623], ["Si", 0.3465, 0.2396, 0.9315], ["O", 0.5953, 0.8983, 0.8225], ["Si", 0.043, 0.5143, 0.9288], ["O", 0.0385, 0.6037, 0.9008], ["Si", 0.0987, 0.9565, 0.9393], ["O", 0.9567, 0.8446, 0.6705], ["O", 0.9753, 0.6883, 0.7319], ["O", 0.5072, 0.747, 0.7096], ["Si", 0.2081, 0.6269, 0.7652], ["O", 0.4707, 0.0271, 0.9641], ["O", 0.3418, 0.2456, 0.9654], ["O", 0.3126, 0.7547, 0.9653], ["O", 0.836, 0.6289, 0.8762], ["O", 0.2695, 0.7043, 0.6744], ["Si", 0.5216, 0.8469, 0.6317], ["O", 0.915, 0.4161, 0.7368], ["O", 0.2325, 0.2721, 0.7993], ["Al", 0.7106, 0.3324, 0.8144], ["Al", 0.4686, 0.1021, 0.701], ["Al", 0.8048, 0.3736, 0.7045], ["O", 0.9688, 0.5226, 0.691], ["O", 0.8758, 0.1332, 0.6223], ["Al", 0.9904, 0.8283, 0.6367], ["O", 0.506, 0.8003, 0.9154], ["O", 0.0137, 0.9902, 0.6209], ["Si", 0.175, 0.3737, 0.7916], ["Si", 0.9549, 0.2015, 0.8791], ["O", 0.6609, 0.6853, 0.9184], ["Si", 0.6606, 0.7699, 0.702], ["Al", 0.9213, 0.0854, 0.7788], ["Si", 0.419, 0.8028, 0.6896], ["O", 0.8965, 0.3733, 0.9207], ["O", 0.9875, 0.1863, 0.9112], ["Al", 0.6447, 0.4226, 0.9435], ["O", 0.3085, 0.7911, 0.7716], ["Si", 0.5616, 0.7256, 0.9355], ["O", 0.8266, 0.6899, 0.6233], ["Al", 0.1911, 0.6737, 0.6414], ["Si", 0.9368, 0.7514, 0.8534], ["Si", 0.9878, 0.014, 0.8406], ["Si", 0.7608, 0.6283, 0.8028], ["Si", 0.0123, 0.1357, 0.6347], ["O", 0.0102, 0.1088, 0.6677], ["O", 0.6503, 0.4525, 0.661], ["O", 0.8552, 0.1719, 0.9617], ["O", 0.9058, 0.7055, 0.8214], ["Si", 0.024, 0.4315, 0.8373], ["O", 0.1161, 0.0149, 0.8259], ["O", 0.2439, 0.2483, 0.7452], ["O", 0.7236, 0.7114, 0.7267], ["O", 0.6428, 0.2873, 0.6216], ["Si", 0.0255, 0.5762, 0.7214], ["O", 0.7843, 0.5305, 0.9225], ["Al", 0.4271, 0.8673, 0.8947], ["O", 0.0373, 0.1467, 0.8603], ["O", 0.6986, 0.3168, 0.9623], ["Si", 0.7094, 0.8876, 0.8045], ["O", 0.4217, 0.574, 0.949], ["O", 0.2976, 0.7392, 0.874], ["O", 0.6492, 0.1255, 0.9152], ["O", 0.2472, 0.0095, 0.7723], ["O", 0.0577, 0.5598, 0.7802], ["O", 0.508, 0.3056, 0.757], ["O", 0.4197, 0.9305, 0.7051], ["O", 0.0286, 0.0348, 0.9596], ["Si", 0.5919, 0.2194, 0.7556], ["O", 0.6787, 0.4717, 0.8149], ["O", 0.4864, 0.1794, 0.6688], ["Al", 0.9207, 0.3892, 0.7745], ["O", 0.7899, 0.6172, 0.7701], ["Si", 0.2727, 0.4506, 0.9371], ["O", 0.1315, 0.7999, 0.6259], ["O", 0.1833, 0.9003, 0.9609], ["O", 0.5061, 0.3051, 0.9231], ["O", 0.6328, 0.2164, 0.7227], ["O", 0.3429, 0.127, 0.72], ["Si", 0.3529, 0.9485, 0.7814], ["Al", 0.8382, 0.4716, 0.8929], ["Al", 0.8148, 0.6949, 0.9101], ["O", 0.0034, 0.358, 0.8679], ["O", 0.7881, 0.9219, 0.6943], ["O", 0.2223, 0.0834, 0.922], ["O", 0.8988, 0.8735, 0.8593], ["O", 0.7335, 0.4932, 0.7165], ["O", 0.0735, 0.5263, 0.6232], ["O", 0.6531, 0.5316, 0.9717], ["Al", 0.0037, 0.1763, 0.9458], ["O", 0.0416, 0.0376, 0.77], ["O", 0.7456, 0.9644, 0.7742], ["Si", 0.6325, 0.293, 0.6546], ["Si", 0.6694, 0.1526, 0.8817], ["Si", 0.9523, 0.9692, 0.6873], ["O", 0.3565, 0.7252, 0.6217], ["O", 0.5225, 0.0095, 0.8706], ["O", 0.3653, 0.9504, 0.8145]]}, "definitions": "The barrier for holes is the channel's valence edge less the insulator's, and that for electrons is the insulator's conduction edge less the channel's. By our own rule, the glass's valence edge passes over one filled level for every 20 anions, which in oxides usually puts it 0.2 to 0.7 eV under the highest, and with nitrogen can put it further. Its conduction edge passes over up to as many empty levels that are spread over fewer than ten atoms.", "notes_on_the_results": {"known_limit": "Against 12 measured cases on GaN and SiC, ten of this method's conduction edges were within about 0.8 eV, as often high as low. MgO's was about 3 eV too low, and that of an oxide of Al and Ti 1.5 eV too high. So a change in the barrier for electrons between insulators was no better than predicting none. "}, "run_times": ["r²SCAN and HSE06 on the channel's crystal (4 atoms): 11 s on 16 vCPUs (Intel Xeon).", "melt, quench and vibrations of the glass with PET-MAD, 6 runs (112 atoms): 2,626 to 3,510 s each on 4 vCPUs (AMD EPYC).", "r²SCAN relaxation of the glass in the DFT code, 6 runs (112 atoms): 91 to 248 s each on 16 vCPUs (AMD EPYC, Intel Xeon).", "levels of the glass in the DFT code, once with HSE06 and twice with dielectric-dependent PBE0, 6 runs (112 atoms): 170 to 353 s each on 16 vCPUs (AMD EPYC, Intel Xeon).", "melt and quench of the insulator on the channel with PET-MAD, 10 runs (303 atoms): 1,277 to 1,824 s each on 16 vCPUs (AMD EPYC).", "r²SCAN relaxation of the stack in the DFT code, 10 runs (393 atoms): 343 to 1,706 s each on 16 vCPUs (AMD EPYC, Intel Xeon)."]}